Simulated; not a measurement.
{"formula": "BaAl2O4", "space_group": "P6_322", "property": "lattice thermal conductivity", "of": {"temperature_K": 300}, "method": {"name": "harmonic phonons by finite displacements in r²SCAN", "program": "Our DFT code for the forces and phonopy 4.13 for the interpolation, with our own scripts for the force constants and sums", "known_error": "In our tests of r²SCAN, 11 of 136 crystals with a measured structure had an imaginary mode, and in 7 crystals whose lowest mode was at 20i to 73i cm⁻¹, VASP's lay within 9 cm⁻¹ of it."}, "notes": ["The remaining notes are on the crystal's structure and ground state.", "The gap in r²SCAN is typically 20 to 30% too narrow, by our tests."], "structure": {"cell": {"a": 5.203, "c": 8.894}, "sites": [["Ba", "2b", 0, 0, 0.25], ["Al", "4f", "1/3", "2/3", 0.0541], ["O", "2c", "1/3", "2/3", 0.25], ["O", "6g", 0.6463, 0, 0]], "relaxed_in": "r²SCAN", "starting_structure": "a calculated one from the Materials Project"}, "values": {"conductivity_W_per_m_K": null}, "ground_state": {"method": "r²SCAN", "program": "our DFT code", "energy_above_hull_meV_per_atom": 0, "magnetic_order": "none"}, "notes_on_the_results": {"notes": ["No conductivity was calculated, since the Boltzmann equation needs every phonon to be real.", "There are imaginary modes at 2 of the 4 wavevectors that were calculated. The lowest calculated mode is 62i cm⁻¹ at M. It has 92% of its kinetic energy on O. O moves furthest. So the crystal would distort at 0 K, unless zero-point motion prevents it. Heat can make such a structure stable, which harmonic phonons can't show. The interpolation between the waves goes down to 79i cm⁻¹, which may be its own error."]}, "run_times": {"this_property": ["Our DFT code, r²SCAN single point (14 atoms, 144 k-points): 11 s on 4 vCPUs (Intel Xeon).", "Our DFT code, r²SCAN single point, 38 runs: from 11 s (14 atoms, 144 k-points) to 48 s (28 atoms, 72 k-points) on 16 vCPUs, summing to 17 min.", "Our DFT code, r²SCAN DFPT permittivity and Born charges with their ground state (14 atoms, 75 k-points): 25 s on 16 vCPUs (AMD EPYC).", "phonopy, phonon spectrum and thermal properties from given force constants (14 atoms): 3 s on 4 vCPUs (AMD EPYC).", "phonopy, phonon density of states from given force constants (14 atoms): 2 s on 4 vCPUs (AMD EPYC).", "Together these used 4.7 vCPU-hours."]}}